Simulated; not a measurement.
{"series": "recombinative desorption, as the reaction changes (crystal: Ge; face: (001)-2×1; cover of the other sites: H; site: neighbouring atoms of two dimers in one row; top layers: with its top layer of Si)", "what_changes": "the reaction", "about": "These values are gathered from the members' own records, and the series may have further members that aren't given here. A pair of members is compared in the methods that have both. The methods disagree on it if two put it in opposite orders, each by more than any stated margin, and it's otherwise too close to tell if one is within that margin. Signs are counted likewise. A percentage is null where the mean size is within the margin. Agreement between methods doesn't show that they're right.", "quantities": [{"quantity": "the barrier from the lowest earlier minimum on the surface to the saddle, in eV", "methods_and_checks": [{"for": ["Cl* + H* → HCl(g), at neighbouring atoms of two dimers in one row (Si–Cl and Si–H)"], "about": "Plane-wave PAW DFT on slabs in the DFT code, with no zero-point terms. A learned potential proposed the structures, r²SCAN+rVV10 converged them, and any other method is a single point on those. This sort of step missed our check against measurements. Against 6 measured barriers to the desorption of H₂ from Si, Ge and diamond, and of HCl and HBr from Ge, with zero-point terms added and the lowest of our mechanisms for each, r²SCAN+rVV10 was off by 0.33 eV on average (15% of their mean size), and too high in 4. On the same structures the error was 0.34 eV (15%) in HSE06-D3(BJ), 0.43 eV (19%) in rev-vdW-DF2, 0.49 eV (21%) in RPBE. Of 8 differences over 0.3 eV between those cases, r²SCAN+rVV10 had the right sign in 8, and was off by 0.63 eV (39%) on average. Most of the references rest on desorption peaks with an assumed prefactor, and are uncertain by about 15%. The largest misses, on diamond, are each for one mechanism. RPBE has no dispersion term, so can put a state that dispersion binds, as it does a large adsorbed molecule, far too high. The methods' agreement is therefore also counted without it. A value “on a cluster” is a hybrid's on the slab, corrected to the named method on a cluster that is cut from it, and so isn't independent of that hybrid's."}, {"for": ["H* + H* → H₂(g), at neighbouring atoms of two dimers in one row (Si–H and Si–H)"], "about": "Plane-wave PAW DFT on slabs in the DFT code, with no zero-point terms. A learned potential proposed the structures, r²SCAN+rVV10 converged them, and any other method is a single point on those. This sort of step missed our check against measurements. Against 6 measured barriers to the desorption of H₂ from Si, Ge and diamond, and of HCl and HBr from Ge, with zero-point terms added and the lowest of our mechanisms for each, r²SCAN+rVV10 was off by 0.33 eV on average (15% of their mean size), and too high in 4. On the same structures the error was 0.34 eV (15%) in HSE06-D3(BJ), 0.43 eV (19%) in rev-vdW-DF2, 0.49 eV (21%) in RPBE. Of 8 differences over 0.3 eV between those cases, r²SCAN+rVV10 had the right sign in 8, and was off by 0.63 eV (39%) on average. Most of the references rest on desorption peaks with an assumed prefactor, and are uncertain by about 15%. The largest misses, on diamond, are each for one mechanism. RPBE has no dispersion term, so can put a state that dispersion binds, as it does a large adsorbed molecule, far too high. The methods' agreement is therefore also counted without it."}], "members": [{"member": "Cl* + H* → HCl(g), at neighbouring atoms of two dimers in one row (Si–Cl and Si–H)", "note": "Its own record lists a doubt. Its saddle is very loose, or another motion's.", "r²SCAN+rVV10": 2.97, "HSE06-D3(BJ)": 2.88, "rev-vdW-DF2": 2.63, "RPBE": 2.61, "ωB97M-V on a cluster": 3.18}, {"member": "H* + H* → H₂(g), at neighbouring atoms of two dimers in one row (Si–H and Si–H)", "r²SCAN+rVV10": 2.35, "HSE06-D3(BJ)": 2.34, "rev-vdW-DF2": 2.06, "RPBE": 2.11}], "agreement": {"margin": 0.03, "all methods but RPBE and ωB97M-V on a cluster": {"on_each_member's_sign": {"agree": 2, "disagree": 0}, "on_each_pair's_order": {"agree": 1, "disagree": 0}}, "all methods": {"on_each_member's_sign": {"agree": 2, "disagree": 0}, "on_each_pair's_order": {"agree": 1, "disagree": 0}}, "HSE06-D3(BJ) against r²SCAN+rVV10": {"on_each_member's_sign": {"agree": 2, "disagree": 0}, "on_each_pair's_order": {"agree": 1, "disagree": 0}, "mean_difference": -0.05, "mean_absolute_difference_as_percent_of_the_mean_size": 1.9, "mean_absolute_difference_in_changes_between_members_as_percent_of_their_mean_size": 12.9}, "rev-vdW-DF2 against r²SCAN+rVV10": {"on_each_member's_sign": {"agree": 2, "disagree": 0}, "on_each_pair's_order": {"agree": 1, "disagree": 0}, "mean_difference": -0.315, "mean_absolute_difference_as_percent_of_the_mean_size": 11.8, "mean_absolute_difference_in_changes_between_members_as_percent_of_their_mean_size": 8.1}, "RPBE against r²SCAN+rVV10": {"on_each_member's_sign": {"agree": 2, "disagree": 0}, "on_each_pair's_order": {"agree": 1, "disagree": 0}, "mean_difference": -0.3, "mean_absolute_difference_as_percent_of_the_mean_size": 11.3, "mean_absolute_difference_in_changes_between_members_as_percent_of_their_mean_size": 19.4}}}, {"quantity": "the largest rise on the whole way from the reactants to the products, any desorption included, in eV", "methods_and_checks": [{"for": ["Cl* + H* → HCl(g), at neighbouring atoms of two dimers in one row (Si–Cl and Si–H)"], "about": "Plane-wave PAW DFT on slabs in the DFT code, with no zero-point terms. A learned potential proposed the structures, r²SCAN+rVV10 converged them, and any other method is a single point on those. This sort of step missed our check against measurements. Against 6 measured barriers to the desorption of H₂ from Si, Ge and diamond, and of HCl and HBr from Ge, with zero-point terms added and the lowest of our mechanisms for each, r²SCAN+rVV10 was off by 0.33 eV on average (15% of their mean size), and too high in 4. On the same structures the error was 0.34 eV (15%) in HSE06-D3(BJ), 0.43 eV (19%) in rev-vdW-DF2, 0.49 eV (21%) in RPBE. Of 8 differences over 0.3 eV between those cases, r²SCAN+rVV10 had the right sign in 8, and was off by 0.63 eV (39%) on average. Most of the references rest on desorption peaks with an assumed prefactor, and are uncertain by about 15%. The largest misses, on diamond, are each for one mechanism. RPBE has no dispersion term, so can put a state that dispersion binds, as it does a large adsorbed molecule, far too high. The methods' agreement is therefore also counted without it. A value “on a cluster” is a hybrid's on the slab, corrected to the named method on a cluster that is cut from it, and so isn't independent of that hybrid's."}, {"for": ["H* + H* → H₂(g), at neighbouring atoms of two dimers in one row (Si–H and Si–H)"], "about": "Plane-wave PAW DFT on slabs in the DFT code, with no zero-point terms. A learned potential proposed the structures, r²SCAN+rVV10 converged them, and any other method is a single point on those. This sort of step missed our check against measurements. Against 6 measured barriers to the desorption of H₂ from Si, Ge and diamond, and of HCl and HBr from Ge, with zero-point terms added and the lowest of our mechanisms for each, r²SCAN+rVV10 was off by 0.33 eV on average (15% of their mean size), and too high in 4. On the same structures the error was 0.34 eV (15%) in HSE06-D3(BJ), 0.43 eV (19%) in rev-vdW-DF2, 0.49 eV (21%) in RPBE. Of 8 differences over 0.3 eV between those cases, r²SCAN+rVV10 had the right sign in 8, and was off by 0.63 eV (39%) on average. Most of the references rest on desorption peaks with an assumed prefactor, and are uncertain by about 15%. The largest misses, on diamond, are each for one mechanism. RPBE has no dispersion term, so can put a state that dispersion binds, as it does a large adsorbed molecule, far too high. The methods' agreement is therefore also counted without it."}], "members": [{"member": "Cl* + H* → HCl(g), at neighbouring atoms of two dimers in one row (Si–Cl and Si–H)", "note": "Its own record lists a doubt.", "r²SCAN+rVV10": 3.14, "HSE06-D3(BJ)": 3.14, "rev-vdW-DF2": 3.04, "RPBE": 2.72}, {"member": "H* + H* → H₂(g), at neighbouring atoms of two dimers in one row (Si–H and Si–H)", "r²SCAN+rVV10": 2.35, "HSE06-D3(BJ)": 2.34, "rev-vdW-DF2": 2.17, "RPBE": 2.11}], "agreement": {"margin": 0.03, "all methods but RPBE": {"on_each_member's_sign": {"agree": 2, "disagree": 0}, "on_each_pair's_order": {"agree": 1, "disagree": 0}}, "all methods": {"on_each_member's_sign": {"agree": 2, "disagree": 0}, "on_each_pair's_order": {"agree": 1, "disagree": 0}}, "HSE06-D3(BJ) against r²SCAN+rVV10": {"on_each_member's_sign": {"agree": 2, "disagree": 0}, "on_each_pair's_order": {"agree": 1, "disagree": 0}, "mean_difference": -0.005, "mean_absolute_difference_as_percent_of_the_mean_size": 0.2, "mean_absolute_difference_in_changes_between_members_as_percent_of_their_mean_size": 1.3}, "rev-vdW-DF2 against r²SCAN+rVV10": {"on_each_member's_sign": {"agree": 2, "disagree": 0}, "on_each_pair's_order": {"agree": 1, "disagree": 0}, "mean_difference": -0.14, "mean_absolute_difference_as_percent_of_the_mean_size": 5.1, "mean_absolute_difference_in_changes_between_members_as_percent_of_their_mean_size": 10.1}, "RPBE against r²SCAN+rVV10": {"on_each_member's_sign": {"agree": 2, "disagree": 0}, "on_each_pair's_order": {"agree": 1, "disagree": 0}, "mean_difference": -0.33, "mean_absolute_difference_as_percent_of_the_mean_size": 12.0, "mean_absolute_difference_in_changes_between_members_as_percent_of_their_mean_size": 22.8}}}, {"quantity": "the reaction energy, in eV", "methods_and_checks": [{"for": ["Cl* + H* → HCl(g), at neighbouring atoms of two dimers in one row (Si–Cl and Si–H)"], "about": "Plane-wave PAW DFT on slabs in the DFT code, with no zero-point terms. A learned potential proposed the structures, r²SCAN+rVV10 converged them, and any other method is a single point on those. This sort of step missed our check against measurements. Against 6 measured barriers to the desorption of H₂ from Si, Ge and diamond, and of HCl and HBr from Ge, with zero-point terms added and the lowest of our mechanisms for each, r²SCAN+rVV10 was off by 0.33 eV on average (15% of their mean size), and too high in 4. On the same structures the error was 0.34 eV (15%) in HSE06-D3(BJ), 0.43 eV (19%) in rev-vdW-DF2, 0.49 eV (21%) in RPBE. Of 8 differences over 0.3 eV between those cases, r²SCAN+rVV10 had the right sign in 8, and was off by 0.63 eV (39%) on average. Most of the references rest on desorption peaks with an assumed prefactor, and are uncertain by about 15%. The largest misses, on diamond, are each for one mechanism. RPBE has no dispersion term, so can put a state that dispersion binds, as it does a large adsorbed molecule, far too high. The methods' agreement is therefore also counted without it. A value “on a cluster” is a hybrid's on the slab, corrected to the named method on a cluster that is cut from it, and so isn't independent of that hybrid's."}, {"for": ["H* + H* → H₂(g), at neighbouring atoms of two dimers in one row (Si–H and Si–H)"], "about": "Plane-wave PAW DFT on slabs in the DFT code, with no zero-point terms. A learned potential proposed the structures, r²SCAN+rVV10 converged them, and any other method is a single point on those. This sort of step missed our check against measurements. Against 6 measured barriers to the desorption of H₂ from Si, Ge and diamond, and of HCl and HBr from Ge, with zero-point terms added and the lowest of our mechanisms for each, r²SCAN+rVV10 was off by 0.33 eV on average (15% of their mean size), and too high in 4. On the same structures the error was 0.34 eV (15%) in HSE06-D3(BJ), 0.43 eV (19%) in rev-vdW-DF2, 0.49 eV (21%) in RPBE. Of 8 differences over 0.3 eV between those cases, r²SCAN+rVV10 had the right sign in 8, and was off by 0.63 eV (39%) on average. Most of the references rest on desorption peaks with an assumed prefactor, and are uncertain by about 15%. The largest misses, on diamond, are each for one mechanism. RPBE has no dispersion term, so can put a state that dispersion binds, as it does a large adsorbed molecule, far too high. The methods' agreement is therefore also counted without it."}], "members": [{"member": "Cl* + H* → HCl(g), at neighbouring atoms of two dimers in one row (Si–Cl and Si–H)", "note": "Its own record lists a doubt.", "r²SCAN+rVV10": 3.14, "HSE06-D3(BJ)": 3.14, "rev-vdW-DF2": 3.04, "RPBE": 2.72}, {"member": "H* + H* → H₂(g), at neighbouring atoms of two dimers in one row (Si–H and Si–H)", "r²SCAN+rVV10": 2.28, "HSE06-D3(BJ)": 2.31, "rev-vdW-DF2": 2.17, "RPBE": 2.04}], "agreement": {"margin": 0.03, "all methods but RPBE": {"on_each_member's_sign": {"agree": 2, "disagree": 0}, "on_each_pair's_order": {"agree": 1, "disagree": 0}}, "all methods": {"on_each_member's_sign": {"agree": 2, "disagree": 0}, "on_each_pair's_order": {"agree": 1, "disagree": 0}}, "HSE06-D3(BJ) against r²SCAN+rVV10": {"on_each_member's_sign": {"agree": 2, "disagree": 0}, "on_each_pair's_order": {"agree": 1, "disagree": 0}, "mean_difference": 0.015, "mean_absolute_difference_as_percent_of_the_mean_size": 0.6, "mean_absolute_difference_in_changes_between_members_as_percent_of_their_mean_size": 3.5}, "rev-vdW-DF2 against r²SCAN+rVV10": {"on_each_member's_sign": {"agree": 2, "disagree": 0}, "on_each_pair's_order": {"agree": 1, "disagree": 0}, "mean_difference": -0.105, "mean_absolute_difference_as_percent_of_the_mean_size": 3.9, "mean_absolute_difference_in_changes_between_members_as_percent_of_their_mean_size": 1.2}, "RPBE against r²SCAN+rVV10": {"on_each_member's_sign": {"agree": 2, "disagree": 0}, "on_each_pair's_order": {"agree": 1, "disagree": 0}, "mean_difference": -0.33, "mean_absolute_difference_as_percent_of_the_mean_size": 12.2, "mean_absolute_difference_in_changes_between_members_as_percent_of_their_mean_size": 20.9}}}]}